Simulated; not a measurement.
{"material": "amorphous Al₀.₉Si₀.₁O₁.₃₃N₀.₁₅ on GaN", "family": "amorphous insulators on GaN and silicon carbide", "design": {"channel": "GaN", "host": "Al", "guest": "Si", "share": 0.1, "nitrogen": 0.1}, "what": "one periodic stack of amorphous Al₀.₉Si₀.₁O₁.₃₃N₀.₁₅ and GaN(0001), with two interfaces", "formula": "Al46Ga120H18N128O76Si5", "method": "Quenched from the melt with the learned potential PET-MAD, and partly relaxed in r²SCAN with the channel's inner planes held. The barriers use this stack's line-up, HSE06 edges for the channel, and dielectric-dependent PBE0 edges for the vibrating glass. The channel is two mirrored halves, whose backs are capped with hydrogen and face each other across a gap.", "check_against_measurements": {"summary": "Barriers for holes were compared with 18 photoemission values from three groups, mostly of simple oxides on GaN. A change of insulator within one group's values was 0.63 eV off, against 1.03 eV for predicting no change, but among the metal oxides alone it was hardly better than predicting no change. Barriers for electrons failed the same check (1.6 eV off, no better than no change), and oxynitrides, the interface's own dipole and the other properties are unchecked.", "properties": {"barrier for holes": {"bar": "missed, with an error in a change of 0.63 eV, where 0.5 was allowed and predicting no change gives 1.03", "least_change_taken_as_resolved": "0.65 eV"}}, "failed": {"barrier for electrons": "an error in a change of 1.63 eV, against a bar of 0.50 and 1.60 for predicting no change"}}, "known_limit": "Against 12 measured cases on GaN and SiC, ten of this method's conduction edges were within about 0.8 eV, as often high as low. MgO's was about 3 eV too low, and that of an oxide of Al and Ti 1.5 eV too high. So a change in the barrier for electrons between insulators was no better than predicting none.", "caveats": ["By our own rule, a cell is partly crystallised if its cations' strongest Bragg peak is over half a perfect crystal's. Glassy ones have 0.15 to 0.4 of it, and some lie between.", "The hybrid's gaps of these glasses can miss those of real films by about 2 eV either way. Silica's is 9.9 eV against a measured 8.9 (Afanas'ev and Stesmans, 2000), and MgO's barriers on GaN are 2.3 eV for holes and 0.1 for electrons, against a measured 1.2 and 2.8 (Supardan and colleagues, 2019)."], "against_photoemission": "This very pair wasn't compared. In the check's Al₂O₃ on GaN, the insulator's conduction edge over the channel's valence edge is 0.13 eV above the median of 3 series of measurements (whose values span 0.8 eV), and the barrier for holes is within 0.1 eV of the median of 2 series of measurements (whose values span 0.8 eV). Nitrogen moves the valence edge, and this design may miss by another amount.", "quench_ps": 13.8, "partly_crystallised": false, "strongest_bragg_peak_of_the_cations": 0.182, "barriers_ev": {"electrons": 3.269, "holes": 0.158}, "r2scan_gap_at_one_k_point_ev": 0.162, "largest_force_left_ev_angstrom": 0.098, "structure_from_learned_potential": {"lattice_angstrom": [[9.567, 5.524, 0.0], [-9.567, 5.524, 0.0], [0.0, 0.0, 45.654]], "sites_fractional": [["Ga", 0.993, 0.5054, 0.6169], ["Ga", 0.1642, 0.8356, 0.6124], ["Ga", 0.0018, 0.0087, 0.6138], ["Ga", 0.1644, 0.338, 0.6129], ["Ga", 0.3385, 0.6713, 0.6129], ["Ga", 0.3341, 0.1678, 0.6131], ["Ga", 0.4968, 0.4994, 0.6136], ["Ga", 0.6704, 0.8407, 0.6126], ["Ga", 0.4982, 0.0004, 0.6125], ["Ga", 0.6668, 0.3401, 0.6147], ["Ga", 0.8342, 0.6786, 0.6157], ["Ga", 0.8343, 0.1755, 0.6155], ["N", 0.1661, 0.6669, 0.6018], ["N", 0.3318, 0.0008, 0.5994], ["N", 0.1697, 0.1724, 0.6004], ["N", 0.3327, 0.5021, 0.5995], ["N", 0.5028, 0.8374, 0.599], ["N", 0.5001, 0.3351, 0.6], ["N", 0.664, 0.6686, 0.6013], ["N", 0.8349, 0.0097, 0.5999], ["N", 0.6657, 0.171, 0.6016], ["N", 0.8301, 0.5084, 0.6007], ["N", 0.0006, 0.8411, 0.5997], ["N", 0.9985, 0.3419, 0.6007], ["Ga", 0.1659, 0.6656, 0.558], ["Ga", 0.333, 1.0, 0.5569], ["Ga", 0.167, 0.1671, 0.5574], ["Ga", 0.3334, 0.5, 0.5571], ["Ga", 0.5005, 0.8336, 0.5567], ["Ga", 0.5004, 0.3335, 0.5573], ["Ga", 0.6668, 0.6666, 0.5578], ["Ga", 0.8338, 0.0018, 0.5574], ["Ga", 0.6673, 0.1676, 0.5579], ["Ga", 0.8332, 0.5013, 0.558], ["Ga", 0.9996, 0.8341, 0.5572], ["Ga", 0.9994, 0.3348, 0.5579], ["N", 0.0, 0.5, 0.5437], ["N", 0.1667, 0.8333, 0.5437], ["N", 0.0, 0.0, 0.5437], ["N", 0.1667, 0.3333, 0.5437], ["N", 0.3333, 0.6667, 0.5437], ["N", 0.3333, 0.1667, 0.5437], ["N", 0.5, 0.5, 0.5437], ["N", 0.6667, 0.8333, 0.5437], ["N", 0.5, 0.0, 0.5437], ["N", 0.6667, 0.3333, 0.5437], ["N", 0.8333, 0.6667, 0.5437], ["N", 0.8333, 0.1667, 0.5437], ["Ga", 0.0, 0.5, 0.5008], ["Ga", 0.1667, 0.8333, 0.5008], ["Ga", 0.0, 0.0, 0.5008], ["Ga", 0.1667, 0.3333, 0.5008], ["Ga", 0.3333, 0.6667, 0.5008], ["Ga", 0.3333, 0.1667, 0.5008], ["Ga", 0.5, 0.5, 0.5008], ["Ga", 0.6667, 0.8333, 0.5008], ["Ga", 0.5, 0.0, 0.5008], ["Ga", 0.6667, 0.3333, 0.5008], ["Ga", 0.8333, 0.6667, 0.5008], ["Ga", 0.8333, 0.1667, 0.5008], ["N", 0.1667, 0.6667, 0.4868], ["N", 0.3333, 1.0, 0.4868], ["N", 0.1667, 0.1667, 0.4868], ["N", 0.3333, 0.5, 0.4868], ["N", 0.5, 0.8333, 0.4868], ["N", 0.5, 0.3333, 0.4868], ["N", 0.6667, 0.6667, 0.4868], ["N", 0.8333, 1.0, 0.4868], ["N", 0.6667, 0.1667, 0.4868], ["N", 0.8333, 0.5, 0.4868], ["N", 0.0, 0.8333, 0.4868], ["N", 1.0, 0.3333, 0.4868], ["Ga", 0.1667, 0.6667, 0.4439], ["Ga", 0.3333, 1.0, 0.4439], ["Ga", 0.1667, 0.1667, 0.4439], ["Ga", 0.3333, 0.5, 0.4439], ["Ga", 0.5, 0.8333, 0.4439], ["Ga", 0.5, 0.3333, 0.4439], ["Ga", 0.6667, 0.6667, 0.4439], ["Ga", 0.8333, 1.0, 0.4439], ["Ga", 0.6667, 0.1667, 0.4439], ["Ga", 0.8333, 0.5, 0.4439], ["Ga", 0.0, 0.8333, 0.4439], ["Ga", 1.0, 0.3333, 0.4439], ["N", 0.0, 0.5, 0.4299], ["N", 0.1667, 0.8333, 0.4299], ["N", 0.0, 0.0, 0.4299], ["N", 0.1667, 0.3333, 0.4299], ["N", 0.3333, 0.6667, 0.4299], ["N", 0.3333, 0.1667, 0.4299], ["N", 0.5, 0.5, 0.4299], ["N", 0.6667, 0.8333, 0.4299], ["N", 0.5, 0.0, 0.4299], ["N", 0.6667, 0.3333, 0.4299], ["N", 0.8333, 0.6667, 0.4299], ["N", 0.8333, 0.1667, 0.4299], ["Ga", 0.0, 0.5, 0.387], ["Ga", 0.1667, 0.8333, 0.387], ["Ga", 0.0, 0.0, 0.387], ["Ga", 0.1667, 0.3333, 0.387], ["Ga", 0.3333, 0.6667, 0.387], ["Ga", 0.3333, 0.1667, 0.387], ["Ga", 0.5, 0.5, 0.387], ["Ga", 0.6667, 0.8333, 0.387], ["Ga", 0.5, 0.0, 0.387], ["Ga", 0.6667, 0.3333, 0.387], ["Ga", 0.8333, 0.6667, 0.387], ["Ga", 0.8333, 0.1667, 0.387], ["N", 0.1667, 0.6667, 0.373], ["N", 0.3333, 1.0, 0.373], ["N", 0.1667, 0.1667, 0.373], ["N", 0.3333, 0.5, 0.373], ["N", 0.5, 0.8333, 0.373], ["N", 0.5, 0.3333, 0.373], ["N", 0.6667, 0.6667, 0.373], ["N", 0.8333, 1.0, 0.373], ["N", 0.6667, 0.1667, 0.373], ["N", 0.8333, 0.5, 0.373], ["N", 0.0, 0.8333, 0.373], ["N", 1.0, 0.3333, 0.373], ["H", 0.3333, 1.0, 0.3507], ["H", 0.1667, 0.1667, 0.3507], ["H", 0.3333, 0.5, 0.3507], ["H", 0.5, 0.8333, 0.3507], ["H", 0.6667, 0.6667, 0.3507], ["H", 0.6667, 0.1667, 0.3507], ["H", 0.8333, 0.5, 0.3507], ["H", 0.0, 0.8333, 0.3507], ["H", 1.0, 0.3333, 0.3507], ["Ga", 0.9975, 0.49, 0.9999], ["Ga", 0.1656, 0.8188, 0.0009], ["Ga", 0.0101, 0.9969, 0.9996], ["Ga", 0.1729, 0.3256, 0.9997], ["Ga", 0.3299, 0.6541, 0.9981], ["Ga", 0.3428, 0.1605, 0.9989], ["Ga", 0.5008, 0.4964, 0.0013], ["Ga", 0.6685, 0.8302, 0.0012], ["Ga", 0.5011, 0.9908, 0.0013], ["Ga", 0.6703, 0.3352, 0.0026], ["Ga", 0.8369, 0.6665, 0.9999], ["Ga", 0.8343, 0.1632, 0.0013], ["N", 0.1645, 0.655, 0.0147], ["N", 0.3331, 0.9894, 0.0132], ["N", 0.1742, 0.1604, 0.014], ["N", 0.3347, 0.4925, 0.0149], ["N", 0.4972, 0.8236, 0.0143], ["N", 0.502, 0.3299, 0.0148], ["N", 0.6691, 0.663, 0.0139], ["N", 0.8422, 0.9996, 0.0138], ["N", 0.6663, 0.1634, 0.0145], ["N", 0.8382, 0.5013, 0.0145], ["N", 0.004, 0.8299, 0.0143], ["N", 0.0039, 0.3267, 0.0131], ["Ga", 0.1669, 0.6651, 0.0569], ["Ga", 0.333, 0.9988, 0.0567], ["Ga", 0.1677, 0.166, 0.0566], ["Ga", 0.3334, 0.4995, 0.057], ["Ga", 0.4988, 0.8312, 0.0569], ["Ga", 0.4995, 0.3329, 0.0573], ["Ga", 0.667, 0.666, 0.057], ["Ga", 0.8352, 0.0002, 0.0569], ["Ga", 0.6664, 0.1661, 0.0575], ["Ga", 0.8348, 0.5011, 0.0573], ["Ga", 0.0006, 0.8333, 0.057], ["Ga", 0.0013, 0.333, 0.0567], ["N", 0.0, 0.5, 0.0709], ["N", 0.1667, 0.8333, 0.0709], ["N", 0.0, 0.0, 0.0709], ["N", 0.1667, 0.3333, 0.0709], ["N", 0.3333, 0.6667, 0.0709], ["N", 0.3333, 0.1667, 0.0709], ["N", 0.5, 0.5, 0.0709], ["N", 0.6667, 0.8333, 0.0709], ["N", 0.5, 0.0, 0.0709], ["N", 0.6667, 0.3333, 0.0709], ["N", 0.8333, 0.6667, 0.0709], ["N", 0.8333, 0.1667, 0.0709], ["Ga", 0.0, 0.5, 0.1138], ["Ga", 0.1667, 0.8333, 0.1138], ["Ga", 0.0, 0.0, 0.1138], ["Ga", 0.1667, 0.3333, 0.1138], ["Ga", 0.3333, 0.6667, 0.1138], ["Ga", 0.3333, 0.1667, 0.1138], ["Ga", 0.5, 0.5, 0.1138], ["Ga", 0.6667, 0.8333, 0.1138], ["Ga", 0.5, 0.0, 0.1138], ["Ga", 0.6667, 0.3333, 0.1138], ["Ga", 0.8333, 0.6667, 0.1138], ["Ga", 0.8333, 0.1667, 0.1138], ["N", 0.1667, 0.6667, 0.1278], ["N", 0.3333, 1.0, 0.1278], ["N", 0.1667, 0.1667, 0.1278], ["N", 0.3333, 0.5, 0.1278], ["N", 0.5, 0.8333, 0.1278], ["N", 0.5, 0.3333, 0.1278], ["N", 0.6667, 0.6667, 0.1278], ["N", 0.8333, 1.0, 0.1278], ["N", 0.6667, 0.1667, 0.1278], ["N", 0.8333, 0.5, 0.1278], ["N", 0.0, 0.8333, 0.1278], ["N", 1.0, 0.3333, 0.1278], ["Ga", 0.1667, 0.6667, 0.1707], ["Ga", 0.3333, 1.0, 0.1707], ["Ga", 0.1667, 0.1667, 0.1707], ["Ga", 0.3333, 0.5, 0.1707], ["Ga", 0.5, 0.8333, 0.1707], ["Ga", 0.5, 0.3333, 0.1707], ["Ga", 0.6667, 0.6667, 0.1707], ["Ga", 0.8333, 1.0, 0.1707], ["Ga", 0.6667, 0.1667, 0.1707], ["Ga", 0.8333, 0.5, 0.1707], ["Ga", 0.0, 0.8333, 0.1707], ["Ga", 1.0, 0.3333, 0.1707], ["N", 0.0, 0.5, 0.1847], ["N", 0.1667, 0.8333, 0.1847], ["N", 0.0, 0.0, 0.1847], ["N", 0.1667, 0.3333, 0.1847], ["N", 0.3333, 0.6667, 0.1847], ["N", 0.3333, 0.1667, 0.1847], ["N", 0.5, 0.5, 0.1847], ["N", 0.6667, 0.8333, 0.1847], ["N", 0.5, 0.0, 0.1847], ["N", 0.6667, 0.3333, 0.1847], ["N", 0.8333, 0.6667, 0.1847], ["N", 0.8333, 0.1667, 0.1847], ["Ga", 0.0, 0.5, 0.2276], ["Ga", 0.1667, 0.8333, 0.2276], ["Ga", 0.0, 0.0, 0.2276], ["Ga", 0.1667, 0.3333, 0.2276], ["Ga", 0.3333, 0.6667, 0.2276], ["Ga", 0.3333, 0.1667, 0.2276], ["Ga", 0.5, 0.5, 0.2276], ["Ga", 0.6667, 0.8333, 0.2276], ["Ga", 0.5, 0.0, 0.2276], ["Ga", 0.6667, 0.3333, 0.2276], ["Ga", 0.8333, 0.6667, 0.2276], ["Ga", 0.8333, 0.1667, 0.2276], ["N", 0.1667, 0.6667, 0.2416], ["N", 0.3333, 1.0, 0.2416], ["N", 0.1667, 0.1667, 0.2416], ["N", 0.3333, 0.5, 0.2416], ["N", 0.5, 0.8333, 0.2416], ["N", 0.5, 0.3333, 0.2416], ["N", 0.6667, 0.6667, 0.2416], ["N", 0.8333, 1.0, 0.2416], ["N", 0.6667, 0.1667, 0.2416], ["N", 0.8333, 0.5, 0.2416], ["N", 0.0, 0.8333, 0.2416], ["N", 1.0, 0.3333, 0.2416], ["H", 0.3333, 1.0, 0.2639], ["H", 0.1667, 0.1667, 0.2639], ["H", 0.3333, 0.5, 0.2639], ["H", 0.5, 0.8333, 0.2639], ["H", 0.6667, 0.6667, 0.2639], ["H", 0.6667, 0.1667, 0.2639], ["H", 0.8333, 0.5, 0.2639], ["H", 0.0, 0.8333, 0.2639], ["H", 1.0, 0.3333, 0.2639], ["N", 0.8775, 0.53, 0.8122], ["O", 0.2012, 0.2986, 0.9598], ["O", 0.6549, 0.341, 0.8602], ["O", 0.3806, 0.3483, 0.8587], ["O", 0.8773, 0.0411, 0.6983], ["O", 0.6634, 0.197, 0.7032], ["O", 0.3275, 0.9496, 0.9092], ["Al", 0.001, 0.6994, 0.6711], ["Al", 0.1726, 0.3901, 0.7802], ["O", 0.9122, 0.387, 0.7089], ["Al", 0.1336, 0.6083, 0.9456], ["O", 0.7072, 0.0064, 0.914], ["Al", 0.7929, 0.3175, 0.942], ["O", 0.4662, 0.2068, 0.8063], ["N", 0.5025, 0.897, 0.8122], ["N", 0.9889, 0.7578, 0.7077], ["Al", 0.8429, 0.5376, 0.7744], ["O", 0.2777, 0.9262, 0.7984], ["O", 0.5887, 0.6859, 0.803], ["Al", 0.5498, 0.2492, 0.7717], ["Al", 0.0332, 0.522, 0.8187], ["Al", 0.1108, 0.4631, 0.7135], ["Al", 0.9952, 0.1931, 0.6727], ["Al", 0.7835, 0.2686, 0.7337], ["O", 0.6813, 0.863, 0.6534], ["Si", 0.5479, 0.4568, 0.7281], ["O", 0.8579, 0.8987, 0.8112], ["Al", 0.8035, 0.3362, 0.6763], ["O", 0.3053, 0.4293, 0.9079], ["O", 0.1433, 0.0791, 0.8076], ["O", 0.1335, 0.6322, 0.7024], ["O", 0.3375, 0.0986, 0.8534], ["O", 0.985, 0.0388, 0.6531], ["O", 0.7554, 0.7966, 0.7068], ["Al", 0.4932, 0.2985, 0.8421], ["Al", 0.209, 0.1536, 0.9427], ["Al", 0.9117, 0.7632, 0.8795], ["Al", 0.2103, 0.9722, 0.8794], ["Al", 0.3253, 0.4737, 0.9444], ["O", 0.8083, 0.1261, 0.7419], ["O", 0.1296, 0.7635, 0.9605], ["O", 0.6842, 0.3727, 0.9621], ["Al", 0.9793, 0.498, 0.8856], ["Al", 0.7224, 0.9336, 0.7233], ["O", 0.2331, 0.1603, 0.904], ["Al", 0.8286, 0.849, 0.7739], ["Al", 0.6015, 0.9138, 0.8851], ["O", 0.0423, 0.923, 0.859], ["Al", 0.2964, 0.0723, 0.8162], ["N", 0.6846, 0.8613, 0.9611], ["N", 0.2811, 0.5985, 0.9595], ["O", 0.1638, 0.3488, 0.6536], ["O", 0.5315, 0.4006, 0.7626], ["Al", 0.4905, 0.3168, 0.6702], ["Al", 0.3142, 0.8183, 0.823], ["Al", 0.2168, 0.6581, 0.7689], ["O", 0.6844, 0.8964, 0.8534], ["O", 0.9957, 0.5962, 0.7535], ["O", 0.0668, 0.9955, 0.9585], ["O", 0.4991, 0.3604, 0.9088], ["Al", 0.1311, 0.096, 0.7695], ["N", 0.376, 0.1669, 0.9573], ["O", 0.7719, 0.6868, 0.8514], ["O", 0.5051, 0.082, 0.7534], ["Al", 0.7067, 0.7753, 0.8327], ["O", 0.9454, 0.5236, 0.6558], ["Al", 0.5247, 0.3464, 0.9453], ["O", 0.799, 0.7802, 0.9052], ["O", 0.2769, 0.1007, 0.757], ["O", 0.7346, 0.3462, 0.7623], ["Al", 0.5057, 0.4985, 0.7952], ["O", 0.5206, 0.9857, 0.9591], ["Al", 0.3233, 0.9807, 0.6677], ["O", 0.4423, 0.7771, 0.8941], ["O", 0.392, 0.667, 0.652], ["Al", 0.7486, 0.7704, 0.9397], ["Al", 0.5186, 0.8377, 0.668], ["Al", 0.52, 0.0345, 0.7156], ["O", 0.7907, 0.18, 0.8256], ["O", 0.8129, 0.6863, 0.7628], ["O", 0.9662, 0.4634, 0.9582], ["O", 0.3636, 0.1511, 0.6535], ["O", 0.6071, 0.1953, 0.9222], ["O", 0.2464, 0.8265, 0.8591], ["Al", 0.2907, 0.7817, 0.8927], ["Al", 0.0289, 0.8282, 0.9428], ["O", 0.8549, 0.719, 0.9595], ["Al", 0.4419, 0.064, 0.9354], ["O", 0.8624, 0.2273, 0.6558], ["O", 0.4611, 0.9514, 0.6523], ["O", 0.9986, 0.4137, 0.8537], ["O", 0.6042, 0.0672, 0.869], ["Al", 0.6735, 0.2337, 0.8858], ["O", 0.4556, 0.4487, 0.6537], ["O", 0.5236, 0.587, 0.7319], ["O", 0.005, 0.1654, 0.846], ["O", 0.5969, 0.4609, 0.8214], ["O", 0.3318, 0.4342, 0.7935], ["O", 0.8696, 0.7421, 0.6547], ["O", 0.3026, 0.539, 0.7024], ["O", 0.1554, 0.4911, 0.7518], ["O", 0.9042, 0.594, 0.8737], ["Al", 0.6443, 0.0227, 0.834], ["O", 0.3981, 0.7181, 0.7595], ["O", 0.1342, 0.6174, 0.9066], ["O", 0.9654, 0.9829, 0.7524], ["O", 0.0706, 0.2822, 0.7062], ["O", 0.3562, 0.9945, 0.7039], ["O", 0.8465, 0.3486, 0.9044], ["O", 0.0339, 0.3595, 0.8047], ["O", 0.6856, 0.8644, 0.7604], ["Al", 0.9747, 0.1462, 0.7331], ["Si", 0.0789, 0.7018, 0.7265], ["Al", 0.841, 0.8858, 0.6733], ["Al", 0.4369, 0.678, 0.7246], ["Al", 0.815, 0.6914, 0.7226], ["Al", 0.536, 0.7995, 0.7849], ["O", 0.6565, 0.3406, 0.6562], ["N", 0.2044, 0.647, 0.8075], ["Al", 0.0066, 0.018, 0.8335], ["Al", 0.7651, 0.5225, 0.8424], ["O", 0.4501, 0.3318, 0.7059], ["Si", 0.3531, 0.3277, 0.8928], ["Si", 0.6745, 0.9978, 0.9477], ["O", 0.7058, 0.513, 0.716], ["O", 0.0637, 0.84, 0.906], ["O", 0.2207, 0.8013, 0.7467], ["O", 0.7913, 0.1614, 0.9603], ["O", 0.4904, 0.4843, 0.9598], ["Al", 0.3265, 0.4912, 0.6677], ["N", 0.5412, 0.8704, 0.7079], ["Al", 0.3188, 0.9728, 0.7602], ["O", 0.1632, 0.8389, 0.6536], ["O", 0.1038, 0.2331, 0.7609], ["Si", 0.9528, 0.2656, 0.8337]]}, "structure_after_r2scan": {"lattice_angstrom": [[9.567, 5.524, 0.0], [-9.567, 5.524, 0.0], [0.0, 0.0, 45.654]], "sites_fractional": [["Ga", 0.993, 0.5051, 0.6171], ["Ga", 0.164, 0.8353, 0.6129], ["Ga", 0.0017, 0.0084, 0.6142], ["Ga", 0.1647, 0.3383, 0.6133], ["Ga", 0.3388, 0.6715, 0.6132], ["Ga", 0.3344, 0.1683, 0.6134], ["Ga", 0.4965, 0.5, 0.6142], ["Ga", 0.6706, 0.8408, 0.6132], ["Ga", 0.4984, 0.0007, 0.6126], ["Ga", 0.6666, 0.3409, 0.6151], ["Ga", 0.8347, 0.6783, 0.6166], ["Ga", 0.8342, 0.1753, 0.6158], ["N", 0.1664, 0.667, 0.6018], ["N", 0.3319, 0.001, 0.5995], ["N", 0.1699, 0.1727, 0.6005], ["N", 0.3329, 0.5024, 0.5996], ["N", 0.503, 0.8376, 0.599], ["N", 0.5, 0.3358, 0.6001], ["N", 0.6644, 0.6687, 0.6016], ["N", 0.835, 0.0096, 0.5999], ["N", 0.6659, 0.1716, 0.6017], ["N", 0.8302, 0.5084, 0.6008], ["N", 0.0008, 0.8411, 0.5998], ["N", 0.9984, 0.3416, 0.6007], ["Ga", 0.1659, 0.6656, 0.5583], ["Ga", 0.3329, 0.9999, 0.5571], ["Ga", 0.167, 0.1672, 0.5577], ["Ga", 0.3334, 0.5, 0.5573], ["Ga", 0.5006, 0.8337, 0.5569], ["Ga", 0.5005, 0.3337, 0.5576], ["Ga", 0.6669, 0.6665, 0.5582], ["Ga", 0.8338, 0.0019, 0.5576], ["Ga", 0.6673, 0.1677, 0.5582], ["Ga", 0.8331, 0.5015, 0.5583], ["Ga", 0.9995, 0.8341, 0.5576], ["Ga", 0.9995, 0.3348, 0.5581], ["N", 0.0, 0.5, 0.5437], ["N", 0.1667, 0.8333, 0.5437], ["N", 0.0, 0.0, 0.5437], ["N", 0.1667, 0.3333, 0.5437], ["N", 0.3333, 0.6667, 0.5437], ["N", 0.3333, 0.1667, 0.5437], ["N", 0.5, 0.5, 0.5437], ["N", 0.6667, 0.8333, 0.5437], ["N", 0.5, 0.0, 0.5437], ["N", 0.6667, 0.3333, 0.5437], ["N", 0.8333, 0.6667, 0.5437], ["N", 0.8333, 0.1667, 0.5437], ["Ga", 0.0, 0.5, 0.5008], ["Ga", 0.1667, 0.8333, 0.5008], ["Ga", 0.0, 0.0, 0.5008], ["Ga", 0.1667, 0.3333, 0.5008], ["Ga", 0.3333, 0.6667, 0.5008], ["Ga", 0.3333, 0.1667, 0.5008], ["Ga", 0.5, 0.5, 0.5008], ["Ga", 0.6667, 0.8333, 0.5008], ["Ga", 0.5, 0.0, 0.5008], ["Ga", 0.6667, 0.3333, 0.5008], ["Ga", 0.8333, 0.6667, 0.5008], ["Ga", 0.8333, 0.1667, 0.5008], ["N", 0.1667, 0.6667, 0.4868], ["N", 0.3333, 1.0, 0.4868], ["N", 0.1667, 0.1667, 0.4868], ["N", 0.3333, 0.5, 0.4868], ["N", 0.5, 0.8333, 0.4868], ["N", 0.5, 0.3333, 0.4868], ["N", 0.6667, 0.6667, 0.4868], ["N", 0.8333, 1.0, 0.4868], ["N", 0.6667, 0.1667, 0.4868], ["N", 0.8333, 0.5, 0.4868], ["N", 0.0, 0.8333, 0.4868], ["N", 1.0, 0.3333, 0.4868], ["Ga", 0.1667, 0.6667, 0.4439], ["Ga", 0.3333, 1.0, 0.4439], ["Ga", 0.1667, 0.1667, 0.4439], ["Ga", 0.3333, 0.5, 0.4439], ["Ga", 0.5, 0.8333, 0.4439], ["Ga", 0.5, 0.3333, 0.4439], ["Ga", 0.6667, 0.6667, 0.4439], ["Ga", 0.8333, 1.0, 0.4439], ["Ga", 0.6667, 0.1667, 0.4439], ["Ga", 0.8333, 0.5, 0.4439], ["Ga", 0.0, 0.8333, 0.4439], ["Ga", 1.0, 0.3333, 0.4439], ["N", 0.0, 0.5, 0.4299], ["N", 0.1667, 0.8333, 0.4299], ["N", 0.0, 0.0, 0.4299], ["N", 0.1667, 0.3333, 0.4299], ["N", 0.3333, 0.6667, 0.4299], ["N", 0.3333, 0.1667, 0.4299], ["N", 0.5, 0.5, 0.4299], ["N", 0.6667, 0.8333, 0.4299], ["N", 0.5, 0.0, 0.4299], ["N", 0.6667, 0.3333, 0.4299], ["N", 0.8333, 0.6667, 0.4299], ["N", 0.8333, 0.1667, 0.4299], ["Ga", 0.0, 0.5, 0.387], ["Ga", 0.1667, 0.8333, 0.387], ["Ga", 0.0, 0.0, 0.387], ["Ga", 0.1667, 0.3333, 0.387], ["Ga", 0.3333, 0.6667, 0.387], ["Ga", 0.3333, 0.1667, 0.387], ["Ga", 0.5, 0.5, 0.387], ["Ga", 0.6667, 0.8333, 0.387], ["Ga", 0.5, 0.0, 0.387], ["Ga", 0.6667, 0.3333, 0.387], ["Ga", 0.8333, 0.6667, 0.387], ["Ga", 0.8333, 0.1667, 0.387], ["N", 0.1667, 0.6667, 0.373], ["N", 0.3333, 1.0, 0.373], ["N", 0.1667, 0.1667, 0.373], ["N", 0.3333, 0.5, 0.373], ["N", 0.5, 0.8333, 0.373], ["N", 0.5, 0.3333, 0.373], ["N", 0.6667, 0.6667, 0.373], ["N", 0.8333, 1.0, 0.373], ["N", 0.6667, 0.1667, 0.373], ["N", 0.8333, 0.5, 0.373], ["N", 0.0, 0.8333, 0.373], ["N", 1.0, 0.3333, 0.373], ["H", 0.3333, 1.0, 0.3507], ["H", 0.1667, 0.1667, 0.3507], ["H", 0.3333, 0.5, 0.3507], ["H", 0.5, 0.8333, 0.3507], ["H", 0.6667, 0.6667, 0.3507], ["H", 0.6667, 0.1667, 0.3507], ["H", 0.8333, 0.5, 0.3507], ["H", 0.0, 0.8333, 0.3507], ["H", 1.0, 0.3333, 0.3507], ["Ga", 0.9956, 0.4911, 0.9995], ["Ga", 0.1624, 0.8191, 0.0006], ["Ga", 0.0079, 0.9973, 0.9994], ["Ga", 0.1704, 0.3261, 0.9996], ["Ga", 0.3265, 0.6545, 0.9981], ["Ga", 0.3402, 0.1611, 0.9987], ["Ga", 0.498, 0.4968, 0.0011], ["Ga", 0.6658, 0.8311, 0.0011], ["Ga", 0.4987, 0.9919, 0.0011], ["Ga", 0.6679, 0.3362, 0.0022], ["Ga", 0.8344, 0.6673, 0.9997], ["Ga", 0.8319, 0.1638, 0.001], ["N", 0.1619, 0.656, 0.0148], ["N", 0.3307, 0.9897, 0.0131], ["N", 0.1721, 0.161, 0.0141], ["N", 0.3323, 0.4931, 0.015], ["N", 0.495, 0.8249, 0.0143], ["N", 0.4999, 0.3307, 0.0149], ["N", 0.6669, 0.6637, 0.0139], ["N", 0.8403, 0.0007, 0.0137], ["N", 0.6643, 0.1645, 0.0145], ["N", 0.8361, 0.5021, 0.0144], ["N", 0.0015, 0.8303, 0.0143], ["N", 0.0014, 0.3274, 0.013], ["Ga", 0.1665, 0.6652, 0.0568], ["Ga", 0.3326, 0.9987, 0.0565], ["Ga", 0.1675, 0.166, 0.0565], ["Ga", 0.3331, 0.4996, 0.0569], ["Ga", 0.4983, 0.8314, 0.0567], ["Ga", 0.4993, 0.333, 0.0571], ["Ga", 0.6667, 0.666, 0.0568], ["Ga", 0.8352, 0.0005, 0.0567], ["Ga", 0.666, 0.1663, 0.0572], ["Ga", 0.8346, 0.5013, 0.057], ["Ga", 0.0003, 0.8333, 0.0569], ["Ga", 0.001, 0.3331, 0.0565], ["N", 0.0, 0.5, 0.0709], ["N", 0.1667, 0.8333, 0.0709], ["N", 0.0, 0.0, 0.0709], ["N", 0.1667, 0.3333, 0.0709], ["N", 0.3333, 0.6667, 0.0709], ["N", 0.3333, 0.1667, 0.0709], ["N", 0.5, 0.5, 0.0709], ["N", 0.6667, 0.8333, 0.0709], ["N", 0.5, 0.0, 0.0709], ["N", 0.6667, 0.3333, 0.0709], ["N", 0.8333, 0.6667, 0.0709], ["N", 0.8333, 0.1667, 0.0709], ["Ga", 0.0, 0.5, 0.1138], ["Ga", 0.1667, 0.8333, 0.1138], ["Ga", 0.0, 0.0, 0.1138], ["Ga", 0.1667, 0.3333, 0.1138], ["Ga", 0.3333, 0.6667, 0.1138], ["Ga", 0.3333, 0.1667, 0.1138], ["Ga", 0.5, 0.5, 0.1138], ["Ga", 0.6667, 0.8333, 0.1138], ["Ga", 0.5, 0.0, 0.1138], ["Ga", 0.6667, 0.3333, 0.1138], ["Ga", 0.8333, 0.6667, 0.1138], ["Ga", 0.8333, 0.1667, 0.1138], ["N", 0.1667, 0.6667, 0.1278], ["N", 0.3333, 1.0, 0.1278], ["N", 0.1667, 0.1667, 0.1278], ["N", 0.3333, 0.5, 0.1278], ["N", 0.5, 0.8333, 0.1278], ["N", 0.5, 0.3333, 0.1278], ["N", 0.6667, 0.6667, 0.1278], ["N", 0.8333, 1.0, 0.1278], ["N", 0.6667, 0.1667, 0.1278], ["N", 0.8333, 0.5, 0.1278], ["N", 0.0, 0.8333, 0.1278], ["N", 1.0, 0.3333, 0.1278], ["Ga", 0.1667, 0.6667, 0.1707], ["Ga", 0.3333, 1.0, 0.1707], ["Ga", 0.1667, 0.1667, 0.1707], ["Ga", 0.3333, 0.5, 0.1707], ["Ga", 0.5, 0.8333, 0.1707], ["Ga", 0.5, 0.3333, 0.1707], ["Ga", 0.6667, 0.6667, 0.1707], ["Ga", 0.8333, 1.0, 0.1707], ["Ga", 0.6667, 0.1667, 0.1707], ["Ga", 0.8333, 0.5, 0.1707], ["Ga", 0.0, 0.8333, 0.1707], ["Ga", 1.0, 0.3333, 0.1707], ["N", 0.0, 0.5, 0.1847], ["N", 0.1667, 0.8333, 0.1847], ["N", 0.0, 0.0, 0.1847], ["N", 0.1667, 0.3333, 0.1847], ["N", 0.3333, 0.6667, 0.1847], ["N", 0.3333, 0.1667, 0.1847], ["N", 0.5, 0.5, 0.1847], ["N", 0.6667, 0.8333, 0.1847], ["N", 0.5, 0.0, 0.1847], ["N", 0.6667, 0.3333, 0.1847], ["N", 0.8333, 0.6667, 0.1847], ["N", 0.8333, 0.1667, 0.1847], ["Ga", 0.0, 0.5, 0.2276], ["Ga", 0.1667, 0.8333, 0.2276], ["Ga", 0.0, 0.0, 0.2276], ["Ga", 0.1667, 0.3333, 0.2276], ["Ga", 0.3333, 0.6667, 0.2276], ["Ga", 0.3333, 0.1667, 0.2276], ["Ga", 0.5, 0.5, 0.2276], ["Ga", 0.6667, 0.8333, 0.2276], ["Ga", 0.5, 0.0, 0.2276], ["Ga", 0.6667, 0.3333, 0.2276], ["Ga", 0.8333, 0.6667, 0.2276], ["Ga", 0.8333, 0.1667, 0.2276], ["N", 0.1667, 0.6667, 0.2416], ["N", 0.3333, 1.0, 0.2416], ["N", 0.1667, 0.1667, 0.2416], ["N", 0.3333, 0.5, 0.2416], ["N", 0.5, 0.8333, 0.2416], ["N", 0.5, 0.3333, 0.2416], ["N", 0.6667, 0.6667, 0.2416], ["N", 0.8333, 1.0, 0.2416], ["N", 0.6667, 0.1667, 0.2416], ["N", 0.8333, 0.5, 0.2416], ["N", 0.0, 0.8333, 0.2416], ["N", 1.0, 0.3333, 0.2416], ["H", 0.3333, 1.0, 0.2639], ["H", 0.1667, 0.1667, 0.2639], ["H", 0.3333, 0.5, 0.2639], ["H", 0.5, 0.8333, 0.2639], ["H", 0.6667, 0.6667, 0.2639], ["H", 0.6667, 0.1667, 0.2639], ["H", 0.8333, 0.5, 0.2639], ["H", 0.0, 0.8333, 0.2639], ["H", 1.0, 0.3333, 0.2639], ["N", 0.8717, 0.5355, 0.8125], ["O", 0.1966, 0.2985, 0.9599], ["O", 0.6474, 0.3443, 0.8605], ["O", 0.3709, 0.3492, 0.8587], ["O", 0.8792, 0.0426, 0.6987], ["O", 0.6586, 0.1984, 0.7032], ["O", 0.3211, 0.9504, 0.9094], ["Al", 0.0056, 0.6973, 0.6728], ["Al", 0.1673, 0.3949, 0.7801], ["O", 0.9067, 0.3891, 0.709], ["Al", 0.1278, 0.6083, 0.9451], ["O", 0.703, 0.0086, 0.9139], ["Al", 0.7877, 0.3187, 0.9415], ["O", 0.4592, 0.2093, 0.8065], ["N", 0.4963, 0.9006, 0.8121], ["N", 0.9839, 0.765, 0.7079], ["Al", 0.8361, 0.5403, 0.7749], ["O", 0.2699, 0.9287, 0.7986], ["O", 0.5831, 0.6891, 0.8032], ["Al", 0.5453, 0.2519, 0.7722], ["Al", 0.0262, 0.5259, 0.8183], ["Al", 0.1047, 0.468, 0.7134], ["Al", 0.9935, 0.1935, 0.6733], ["Al", 0.7784, 0.2714, 0.734], ["O", 0.6824, 0.8657, 0.6536], ["Si", 0.5409, 0.4575, 0.7284], ["O", 0.8523, 0.9018, 0.8114], ["Al", 0.7991, 0.3343, 0.6767], ["O", 0.2968, 0.4316, 0.9079], ["O", 0.1384, 0.0834, 0.8078], ["O", 0.12, 0.6362, 0.7016], ["O", 0.3315, 0.1007, 0.8538], ["O", 0.9848, 0.0405, 0.6533], ["O", 0.7486, 0.7971, 0.7067], ["Al", 0.4859, 0.3018, 0.8423], ["Al", 0.2031, 0.1536, 0.9425], ["Al", 0.906, 0.7657, 0.8793], ["Al", 0.2035, 0.9702, 0.8789], ["Al", 0.3189, 0.4737, 0.9443], ["O", 0.804, 0.1288, 0.7413], ["O", 0.122, 0.7622, 0.9605], ["O", 0.6794, 0.3742, 0.962], ["Al", 0.9731, 0.5005, 0.8851], ["Al", 0.7205, 0.9359, 0.7236], ["O", 0.2254, 0.1631, 0.9042], ["Al", 0.8227, 0.8516, 0.7742], ["Al", 0.5964, 0.9168, 0.8849], ["O", 0.0358, 0.926, 0.859], ["Al", 0.29, 0.0746, 0.8167], ["N", 0.6794, 0.8629, 0.9612], ["N", 0.2735, 0.5967, 0.9599], ["O", 0.1635, 0.3507, 0.6538], ["O", 0.5267, 0.4032, 0.7629], ["Al", 0.4886, 0.3173, 0.671], ["Al", 0.3089, 0.8206, 0.8228], ["Al", 0.215, 0.6627, 0.769], ["O", 0.6801, 0.9006, 0.8536], ["O", 0.9866, 0.5983, 0.7534], ["O", 0.0626, 0.9951, 0.9586], ["O", 0.4902, 0.3626, 0.9088], ["Al", 0.1255, 0.0998, 0.7698], ["N", 0.3717, 0.1681, 0.9572], ["O", 0.7639, 0.6892, 0.8519], ["O", 0.4985, 0.0848, 0.7536], ["Al", 0.701, 0.7786, 0.8329], ["O", 0.9446, 0.5232, 0.6556], ["Al", 0.52, 0.3483, 0.9448], ["O", 0.7978, 0.7853, 0.9057], ["O", 0.2668, 0.0997, 0.7561], ["O", 0.7286, 0.3484, 0.7623], ["Al", 0.4996, 0.5017, 0.7956], ["O", 0.5162, 0.9881, 0.959], ["Al", 0.3233, 0.9812, 0.6678], ["O", 0.4381, 0.7809, 0.8949], ["O", 0.3943, 0.6686, 0.6521], ["Al", 0.7429, 0.772, 0.9397], ["Al", 0.5199, 0.84, 0.6683], ["Al", 0.5163, 0.0359, 0.7161], ["O", 0.7834, 0.1827, 0.8253], ["O", 0.8052, 0.6884, 0.7627], ["O", 0.961, 0.4637, 0.9582], ["O", 0.3637, 0.152, 0.6536], ["O", 0.6016, 0.1982, 0.922], ["O", 0.2407, 0.8283, 0.8591], ["Al", 0.2858, 0.7835, 0.8926], ["Al", 0.0222, 0.8278, 0.9423], ["O", 0.849, 0.7201, 0.9596], ["Al", 0.4372, 0.0658, 0.9349], ["O", 0.8599, 0.2269, 0.6559], ["O", 0.4614, 0.9525, 0.6522], ["O", 0.9915, 0.4166, 0.8532], ["O", 0.5981, 0.0694, 0.8691], ["Al", 0.6679, 0.2364, 0.8854], ["O", 0.4538, 0.4492, 0.6542], ["O", 0.5144, 0.5863, 0.7315], ["O", 0.9986, 0.1694, 0.8457], ["O", 0.5893, 0.464, 0.8219], ["O", 0.3258, 0.4362, 0.7933], ["O", 0.8707, 0.7428, 0.6551], ["O", 0.2965, 0.5474, 0.702], ["O", 0.1509, 0.4965, 0.7515], ["O", 0.8967, 0.596, 0.8741], ["Al", 0.6376, 0.025, 0.8338], ["O", 0.395, 0.7233, 0.7594], ["O", 0.1288, 0.6184, 0.9063], ["O", 0.9591, 0.9867, 0.7529], ["O", 0.0675, 0.2877, 0.7062], ["O", 0.3536, 0.9948, 0.7039], ["O", 0.8409, 0.3505, 0.9041], ["O", 0.0257, 0.3625, 0.804], ["O", 0.6806, 0.8677, 0.7606], ["Al", 0.972, 0.1504, 0.7332], ["Si", 0.0713, 0.7074, 0.7273], ["Al", 0.8428, 0.8858, 0.674], ["Al", 0.4333, 0.6826, 0.7247], ["Al", 0.8089, 0.693, 0.7226], ["Al", 0.5313, 0.8036, 0.7853], ["O", 0.6544, 0.3418, 0.6564], ["N", 0.1993, 0.6487, 0.8075], ["Al", 0.001, 0.0219, 0.8335], ["Al", 0.7583, 0.5257, 0.8424], ["O", 0.4431, 0.331, 0.7064], ["Si", 0.3439, 0.3292, 0.8928], ["Si", 0.6695, 0.9993, 0.9474], ["O", 0.6981, 0.5149, 0.7157], ["O", 0.0589, 0.8402, 0.9056], ["O", 0.2155, 0.8034, 0.7469], ["O", 0.7861, 0.163, 0.9603], ["O", 0.4839, 0.4839, 0.96], ["Al", 0.3252, 0.4929, 0.6684], ["N", 0.5389, 0.8739, 0.708], ["Al", 0.3123, 0.9754, 0.7606], ["O", 0.1639, 0.8386, 0.6539], ["O", 0.0998, 0.2377, 0.7609], ["Si", 0.9457, 0.2692, 0.8332]]}, "definitions": "The barrier for holes is the channel's valence edge less the insulator's, and that for electrons is the insulator's conduction edge less the channel's. By our own rule, the glass's valence edge passes over one filled level for every 20 anions, which in oxides usually puts it 0.2 to 0.7 eV under the highest, and with nitrogen can put it further. Its conduction edge passes over up to as many empty levels that are spread over fewer than ten atoms.", "run_times": ["r²SCAN and HSE06 on the channel's crystal (4 atoms): 11 s on 16 vCPUs (Intel Xeon).", "melt, quench and vibrations of the glass with PET-MAD, 6 runs (124 atoms): 2,139 to 3,249 s each on 4 vCPUs (AMD EPYC).", "r²SCAN relaxation of the glass in the DFT code, 6 runs (124 atoms): 115 to 525 s each on 16 vCPUs (AMD EPYC, Intel Xeon).", "levels of the glass in the DFT code, once with HSE06 and twice with dielectric-dependent PBE0, 6 runs (124 atoms): 134 to 297 s each on 16 vCPUs (AMD EPYC).", "melt and quench of the insulator on the channel with PET-MAD, 10 runs (303 atoms): 1,442 to 3,400 s each on 16 vCPUs (AMD EPYC).", "r²SCAN relaxation of the stack in the DFT code, 10 runs (393 atoms): 274 to 1,397 s each on 16 vCPUs (AMD EPYC, Intel Xeon)."]}